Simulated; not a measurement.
{"formula": "RbTaF6", "space_group": "R-3", "property": "band gap", "method": {"name": "HSE06, without phonons or spin–orbit coupling, but for the values that name the coupling", "program": "dft", "known_error": "We have no test on such crystals, and in our tests on other compounds of early transition metals HSE06 was usually wider than the measured gap, mostly an edge of absorption, by 0.4 to 1.0 eV."}, "notes": ["HSE06's band edges were sought on its k-mesh, at points where the ground state's bands lie at or near their edges, and where its own levels pointed to a narrower gap. So a place that symmetry doesn't fix is usually taken from those bands, and is only rough.", "The change that spin–orbit coupling makes to the gap is from HSE06 made self-consistent with it.", "Coordinates of k are in the reciprocal axes of the conventional cell."], "structure": {"cell": {"a": 7.618, "c": 7.742}, "sites": [["Rb", "3a", 0, 0, 0], ["Ta", "3b", 0, 0, 0.5], ["F", "18f", 0.0589, 0.225, 0.6455]], "relaxed_in": "r²SCAN", "starting_structure": "a calculated one, made by putting other elements into a structure from the Materials Project or the Crystallography Open Database and relaxing it with the learned potential PET-OMat"}, "values": {"band_gap_eV": 8.64, "gap_type": "indirect, but nearly direct", "valence_top_at": "near k = (0, 0.22, 0.03)", "conduction_bottom_at": "zone-boundary point k = (0.5, 0.5, 0)", "least_direct_gap_eV": 8.67, "least_direct_gap_at": "zone-boundary point k = (0.5, 0.5, 0)", "band_gap_with_spin_orbit_eV": 8.54, "least_direct_gap_with_spin_orbit_eV": 8.57}, "ground_state": {"method": "r²SCAN", "program": "dft", "energy_above_hull_meV_per_atom": 0, "band_gap_eV": 7.11, "band_gap_with_spin_orbit_eV": 6.99, "magnetic_order": "none"}, "run_times": {"this_property": ["HSE06 single point with band energies, 2 runs (8 atoms, 54 k-points): 11 s (bands at 3 k-points) and 12 s (bands at 4 k-points) on 16 vCPUs (Intel Xeon).", "HSE06+SOC single point with band energies (8 atoms, 54 k-points, bands at 3 k-points): 92 s on 16 vCPUs (Intel Xeon).", "Together these used 31 vCPU-minutes."]}}